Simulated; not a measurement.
{"formula": "CrPt3", "space_group": "Pm-3m", "property": "lattice thermal conductivity", "of": {"temperature_K": 300}, "method": {"name": "the phonons' Boltzmann equation with three-phonon, four-phonon and isotope scattering but none by electrons or spins, and wave-like tunnelling between branches, on forces from r²SCAN", "program": "The DFT code, phono3py 4.13 and FourPhonon 1.3, with our own scripts for the force constants", "known_error": "In our test on six metals, against the lattice's part in published calculations that have the electrons' scattering, three came within 15% and three were about 2 to 4 times too high, and four carbides and nitrides that we checked for their high values were 4 to 9 times too high."}, "notes": ["The conductivity is a mean over directions, for the perfect lattice as it is at 0 K, whether or not that survives to this temperature.", "The force constants were fitted to the forces in 28 randomly displaced supercells, without the long-range forces of Born charges, which need a gap.", "In r²SCAN the crystal has no gap, or one of under 0.1 eV. Heat that electrons carry, which is most of a good metal's, is left out, and so is their scattering of phonons. In our test, InAs, InSb and black phosphorus, whose calculated gaps are under 0.1 eV, came within 13% of their measured conductivities. Cu, TiC and θ-TaN came within 15% of the lattice's part in published calculations that have that scattering, but W was 4 times as high. Al was about 2 to 3.5 times as high as published even without it.", "The strongest bonds set the cubic forces' share, which says little of a loosely held atom.", "The carriers' medians are weighted by the heat that each mode carries, and that of the free path needn't be the product of the other two. These medians follow whichever modes still carry the heat, so more scattering can raise them.", "Branches are counted from the lowest at each wavevector.", "The phonons' mesh has 3,375 wavevectors, and a listed mode's share of the heat is that of all its equivalent wavevectors together. The modes nearest Γ also stand for the longer waves that the mesh misses, so their shares, and those of the lowest frequencies, depend on the mesh.", "Tunnelling between branches is in the conductivity, and is left out of the shares of the heat and of the medians. Tunnelling isn't calculated again for any figure in grains, with one isotope or without four-phonon scattering.", "The grains' walls are taken to scatter every phonon.", "The heat capacity and the diffusivity too are the vibrations' alone.", "The supercells' electrons are smeared by 0.2 eV, which weakens any anomaly that comes from the Fermi surface.", "Wavevectors q are in the reciprocal axes of the conventional cell.", "The values leave out spin–orbit coupling.", "The remaining notes are on the crystal's structure and ground state.", "A non-collinear magnetic order, of which none was calculated, may be lower.", "r²SCAN can give a metal moments that are too large, or that the real one lacks, and can choose the wrong order."], "caution": "The crystal's structure or ground state is in some doubt; see the notes after the results.", "structure": {"cell": {"a": 3.9}, "sites": [["Cr", "1a", 0, 0, 0], ["Pt", "3c", 0, 0.5, 0.5]], "relaxed_in": "r²SCAN", "starting_structure": "a measured one from the Crystallography Open Database"}, "values": {"conductivity_W_per_m_K": 5.9, "isotopically_pure_conductivity_W_per_m_K": 5.9, "conductivity_in_100_nm_grains_W_per_m_K": 4.2, "lattice_thermal_diffusivity_mm2_per_s": 2.2, "isochoric_heat_capacity_MJ_per_m3_K": 2.68, "heat_carriers": {"median_free_path_nm": 17, "median_speed_km_per_s": 2.0, "median_lifetime_ps": 8.4, "percent_of_heat_capacity_that_carries_half_the_heat": 2.2}, "frequency_below_which_heat_is_carried_cm-1": {"50%": 65, "90%": 136}, "percent_of_heat_by_frequency_cm-1": {"0 to 20": 6, "20 to 40": 25, "40 to 60": 15, "60 to 80": 18, "80 to 100": 12, "100 to 120": 7, "120 to 140": 8, "140 to 160": 6, "over 160": 2}, "percent_of_heat_by_branch": {"1": 22, "2": 19, "3": 36, "4": 4, "5": 2, "6": 7, "7 to 12": 11}, "modes_that_carry_the_most_heat": [{"branch": 3, "at": "q = (1/15, 0, 0)", "equivalent_wavevectors": 6, "frequency_cm-1": 24, "speed_km_per_s": 4.2, "lifetime_ps": 140, "percent_of_heat": 10.0}, {"branch": 3, "at": "q = (1/15, 1/15, 0)", "equivalent_wavevectors": 12, "frequency_cm-1": 35, "speed_km_per_s": 4.2, "lifetime_ps": 40, "percent_of_heat": 4.8}, {"branch": 1, "at": "q = (1/15, 1/15, 0)", "equivalent_wavevectors": 12, "frequency_cm-1": 17, "speed_km_per_s": 2.0, "lifetime_ps": 91, "percent_of_heat": 2.6}, {"branch": 3, "at": "q = (2/15, 1/15, 0)", "equivalent_wavevectors": 24, "frequency_cm-1": 54, "speed_km_per_s": 3.8, "lifetime_ps": 15, "percent_of_heat": 2.3}, {"branch": 3, "at": "q = (2/15, 1/15, 1/15)", "equivalent_wavevectors": 24, "frequency_cm-1": 59, "speed_km_per_s": 3.8, "lifetime_ps": 12, "percent_of_heat": 1.8}, {"branch": 1, "at": "q = (2/15, 1/15, 0)", "equivalent_wavevectors": 24, "frequency_cm-1": 28, "speed_km_per_s": 2.1, "lifetime_ps": 33, "percent_of_heat": 1.6}, {"branch": 2, "at": "q = (1/15, 1/15, 0)", "equivalent_wavevectors": 12, "frequency_cm-1": 19, "speed_km_per_s": 2.4, "lifetime_ps": 40, "percent_of_heat": 1.5}, {"branch": 3, "at": "q = (1/5, 2/15, 1/15)", "equivalent_wavevectors": 48, "frequency_cm-1": 84, "speed_km_per_s": 3.0, "lifetime_ps": 8.3, "percent_of_heat": 1.5}], "heat_capacity_weighted_anharmonic_linewidth_percent_of_frequency": 1.3, "cubic_forces_at_classical_thermal_displacements_percent_of_harmonic": 16, "four_phonon_percent_of_heat_carrying_phonons_scattering": 6, "tunnelling_percent_of_conductivity": 2}, "ground_state": {"method": "r²SCAN", "program": "dft", "energy_above_hull_meV_per_atom": 0, "magnetic_order": "antiferromagnetic", "kind_of_order_is_decided_in_this_method": false}, "notes_on_the_results": {"notes": ["The forces are those of its antiferromagnetic order at 0 K. Its spins then have less symmetry than the crystal, so the fit averages the force constants over their domains, and misses the harmonic forces by 4.3%. Heat that the spins carry is left out, and so is their scattering of phonons.", "The conductivity would be 7% higher without four-phonon scattering, and unchanged in the relaxation-time approximation.", "Our own correction for the longest sound waves, which phono3py's mesh samples poorly, gives 9% of the conductivity.", "A separate calculation of its harmonic spectrum, by frozen waves, found no imaginary mode at its own wavevectors.", "The remaining notes are on the crystal's structure and ground state.", "Learned potentials relaxed some other structures of this formula and put them higher, and DFT didn't calculate them, so one may still be lower.", "The magnetic order is undecided, since the lowest states are too close to rank with confidence.", "In its magnetic order, a distortion strains the crystal by up to 0.5% and shifts atoms by up to 0.04 Å, which is averaged out in the structure that is given."]}, "run_times": {"this_property": ["Drawing of randomly displaced supercells: 1 s on 4 vCPUs (AMD EPYC).", "r²SCAN single point, 30 runs (spin-polarised): from 5.2 min (48 atoms, 30 k-points) to 68 min (80 atoms, 28 k-points) on 16 vCPUs, summing to 11 h.", "r²SCAN single point, 2 runs (80 atoms, 48 k-points, spin-polarised): 16 to 39 min each on 32 vCPUs.", "phono3py and FourPhonon, phonon Boltzmann transport with three-phonon scattering and randomly sampled four-phonon processes, after a fit of force constants to given forces (4 atoms, 3,375 three-phonon q-points): 99 s on 16 vCPUs (AMD EPYC).", "Together these used 203 vCPU-hours."]}}